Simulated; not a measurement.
{"formula": "La2ScTiS6", "space_group": "P2_1/c", "property": "relaxed structure and formation energy", "method": {"name": "r²SCAN", "program": "dft", "known_error": "On compounds other than oxides and halides in our tests, it missed measured formation enthalpies by 0.06 eV per atom and volumes by 1.6% on average. Its competing phases and elements may have used any of our builds. Put on one zero, their energies agreed within 0.13 meV per atom in nine of ten, but about one magnetic run in fifty ended in another state."}, "notes": ["A learned potential took the relaxation's first steps, and DFT finished it. No distortion of lower symmetry was looked for, except any that an order of spins or orbitals brings, so the crystal may be unstable against one.", "The hull is built from a list of measured and predicted phases of these elements, in the same method. Most of those were relaxed by a learned potential and then loosely by DFT, which in a few left the potential's cell as it was.", "In our tests the cohesive energies of 22 transition metals missed by 0.4 eV per atom on average, and a compound carries its elements' errors in proportion.", "A label such as S1 counts that element's sites, in the structure's order.", "Our list of phases has no other structure of this formula, so none was compared.", "Its gap is called direct or indirect in the zone of the magnetic cell, which is twice as large as the crystal's primitive cell and folds its bands.", "r²SCAN can choose the wrong magnetic order, or give one to a crystal that really has none."], "caution": "Some of these results are doubtful; see the notes after them.", "structure": {"cell": {"a": 6.5, "b": 7.187, "c": 11.424, "beta": 123.85}, "sites": [["La", "4e", 0.2871, 0.0949, 0.7505], ["Sc", "2a", 0, 0, 0], ["Ti", "2d", 0.5, 0, 0.5], ["S", "4e", 0.1439, 0.0267, 0.2559], ["S", "4e", 0.2388, 0.6881, 0.0541], ["S", "4e", 0.3749, 0.1925, 0.0544]], "relaxed_in": "r²SCAN", "before_relaxation": {"source": "a calculated one from the Alexandria database", "space_group": "P2_1/c", "cell": {"a": 6.489, "b": 7.155, "c": 11.448, "beta": 123.87}, "sites": [["La", "4e", 0.287, 0.0969, 0.7508], ["Sc", "2a", 0, 0, 0], ["Ti", "2d", 0.5, 0, 0.5], ["S", "4e", 0.1459, 0.0239, 0.2556], ["S", "4e", 0.2395, 0.6868, 0.054], ["S", "4e", 0.3769, 0.1944, 0.0542]]}}, "values": {"formation_energy_eV_per_atom": -2.224, "energy_above_hull_meV_per_atom": 12, "cohesive_energy_eV_per_atom": 5.65, "band_gap_eV": 0.51, "gap_is_direct": false, "least_direct_gap_eV": 0.52, "density_g_per_cm3": 4.22, "volume_Å3_per_atom": 22.16, "magnetic_order": "antiferromagnetic", "kind_of_order_is_decided_in_this_method": false, "net_moment_μB_per_formula_unit": 0.0, "dimensions_of_bonding": 3, "is_polar": false, "nearest_neighbours_Å": {"Ti–S": 2.45, "Sc–S": 2.53, "La–S": 2.89}, "neighbours": {"La": "8 S at 2.89 to 3.32 Å [1 more S at 3.84 Å]", "Sc": "6 S (2 at 2.53, 2 at 2.56 and 2 at 2.60 Å) [ScS₆ octahedron]", "Ti": "6 S (2 at 2.45, 2 at 2.50 and 2 at 2.55 Å) [TiS₆ octahedron, angles 87 to 93°]", "S1": "1 Ti at 2.45 Å, 1 Sc at 2.53 Å (Ti–S–Sc 145°) and 2 La at 2.89 and 2.90 Å", "S2": "1 Ti at 2.50 Å, 1 Sc at 2.60 Å (Ti–S–Sc 144°) and 3 La (1 at 2.91, 1 at 3.04 and 1 at 3.32 Å)", "S3": "1 Ti at 2.55 Å, 1 Sc at 2.56 Å (Ti–S–Sc 143°) and 3 La (1 at 2.93, 1 at 3.02 and 1 at 3.27 Å)"}, "shortest_distances_of_other_pairs_Å": {"La–Ti": 3.76, "La–Sc": 3.77}, "lowest_mixture_of_other_formulas": [{"formula": "LaScS3", "space_group": "Pnma", "share_of_atoms": 0.5, "formation_energy_eV_per_atom": -2.393, "structure_is_from": "the Materials Project"}, {"formula": "La2S3", "space_group": "Pnma", "share_of_atoms": 0.25, "formation_energy_eV_per_atom": -2.517, "structure_is_from": "the Materials Project"}, {"formula": "Ti2S3", "space_group": "Cc", "share_of_atoms": 0.25, "formation_energy_eV_per_atom": -1.641, "structure_is_by_analogy": true}], "energy_above_that_mixture_meV_per_atom": 12}, "notes_on_the_results": {"notes": ["Through its 8 S, La shares faces with 1 Sc and 1 Ti, edges with 4 La, 2 Sc and 2 Ti, and corners with 6 La, 1 Sc and 1 Ti. Through its 6 S, Sc shares faces with 2 La, edges with 4 La, and corners with 2 La and 6 Ti. Through its 6 S, Ti shares faces with 2 La, edges with 4 La, and corners with 2 La and 6 Sc.", "The formation energy is relative to double hcp La, hcp Sc (ferromagnetic in r²SCAN, unlike the real metal; the moments lower that metal by about 40 meV per Sc atom), ω-Ti (lower in r²SCAN than its usual form) and orthorhombic S₈.", "The magnetic order is undecided, since the lowest states are too close to rank with confidence.", "The gap depends on the order: in r²SCAN and on the same k-points, another state, with a net moment of 1.0 μB per formula unit, has a gap that is 0.23 eV narrower.", "Without a U, the gap in r²SCAN of a compound with moments on an open d shell can be several times too narrow."]}, "run_times": {"relaxation_and_ground_state": ["The learned potential PET-MAD, first guess at the structure, which DFT may not use (20 atoms): 17 s on 4 vCPUs (AMD EPYC).", "r²SCAN single point, 2 runs (20 atoms): 21 s (54 k-points, light settings) and 31 s (24 k-points, spin-polarised) on 4 vCPUs (AMD EPYC).", "r²SCAN single point, 16 runs (spin-polarised): from 14 s (20 atoms, 54 k-points, light settings) to 85 s (40 atoms, 48 k-points) on 16 vCPUs (AMD EPYC), summing to 7.5 min.", "r²SCAN relaxation (20 atoms, 54 k-points, spin-polarised, 6 steps): 39 s on 16 vCPUs (AMD EPYC).", "r²SCAN single point with band energies, 3 runs (40 atoms, 48 k-points, spin-polarised): from 2.2 min (bands at 45 k-points) to 3.5 min (bands at 110 k-points) on 16 vCPUs (AMD EPYC), summing to 9.0 min.", "Together these used 4.7 vCPU-hours."]}}